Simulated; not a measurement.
{"formula": "MgSc2Se3", "space_group": "Immm", "property": "relaxed structure and formation energy", "method": {"name": "r²SCAN", "program": "dft", "known_error": "On compounds other than oxides and halides in our tests, it missed measured formation enthalpies by 0.06 eV per atom and volumes by 1.6% on average. Its competing phases and elements may have used any of our builds. Put on one zero, their energies agreed within 0.13 meV per atom in nine of ten, but about one magnetic run in fifty ended in another state."}, "notes": ["A learned potential took the relaxation's first steps, and DFT finished it. No distortion of lower symmetry was looked for, except any that an order of spins or orbitals brings, so the crystal may be unstable against one.", "The hull is built from a list of measured and predicted phases of these elements, in the same method. Most of those were relaxed by a learned potential and then loosely by DFT, which in a few left the potential's cell as it was.", "In our tests the cohesive energies of 22 transition metals missed by 0.4 eV per atom on average, and a compound carries its elements' errors in proportion.", "The states at the Fermi level are averaged over about 0.1 eV.", "A label such as Se1 counts that element's sites, in the structure's order.", "Our list of phases has no other structure of this formula, so none was compared."], "structure": {"cell": {"a": 3.823, "b": 5.456, "c": 11.754}, "sites": [["Mg", "2a", 0, 0, 0], ["Sc", "4i", 0, 0, 0.3312], ["Se", "2d", 0.5, 0, 0.5], ["Se", "4j", 0.5, 0, 0.1611]], "relaxed_in": "r²SCAN", "before_relaxation": {"source": "a calculated one from the Alexandria database", "space_group": "Immm", "cell": {"a": 3.83, "b": 5.468, "c": 11.852}, "sites": [["Mg", "2a", 0, 0, 0], ["Sc", "4i", 0, 0, 0.3301], ["Se", "2d", 0.5, 0, 0.5], ["Se", "4j", 0.5, 0, 0.161]]}}, "values": {"formation_energy_eV_per_atom": -1.636, "energy_above_hull_meV_per_atom": 82, "cohesive_energy_eV_per_atom": 4.53, "band_gap_eV": 0.0, "states_at_fermi_level_per_eV_per_atom": 0.51, "unenhanced_sommerfeld_coefficient_mJ_per_K2_per_mol_of_atoms": 1.21, "density_g_per_cm3": 4.76, "volume_Å3_per_atom": 20.43, "magnetic_order": "none", "dimensions_of_bonding": 3, "is_polar": false, "nearest_neighbours_Å": {"Mg–Se": 2.69, "Sc–Se": 2.73}, "neighbours": {"Mg": "6 Se (4 at 2.69 and 2 at 2.73 Å) [MgSe₆ octahedron]", "Sc": "6 Se (2 at 2.73, 2 at 2.75 and 2 at 2.77 Å) [ScSe₆ octahedron]", "Se1": "2 Mg at 2.73 Å and 4 Sc at 2.75 Å", "Se2": "2 Mg at 2.69 Å and 4 Sc (2 at 2.73 and 2 at 2.77 Å)"}, "shortest_distances_of_other_pairs_Å": {"Mg–Mg": 3.82, "Sc–Sc": 3.82, "Mg–Sc": 3.88}, "lowest_mixture_of_other_formulas": [{"formula": "Sc5Se6", "space_group": "C2/m", "share_of_atoms": 0.733, "formation_energy_eV_per_atom": -1.941, "structure_is_from": "Alexandria"}, {"formula": "MgSe", "space_group": "P6_3mc", "share_of_atoms": 0.2, "formation_energy_eV_per_atom": -1.473, "structure_is_from": "the Materials Project"}, {"formula": "Mg", "share_of_atoms": 0.067}], "energy_above_that_mixture_meV_per_atom": 82}, "notes_on_the_results": {"notes": ["Through its 6 Se, Mg shares edges with 2 Mg and 10 Sc, and corners with 2 Mg (Mg–Se–Mg 180°) and 4 Sc. Through its 6 Se, Sc shares edges with 5 Mg and 7 Sc, and corners with 2 Mg and 4 Sc (Sc–Se–Sc 176 to 180°).", "The formation energy is relative to hcp Mg, hcp Sc (ferromagnetic in r²SCAN, unlike the real metal; the moments lower that metal by about 40 meV per Sc atom) and trigonal Se.", "The MgSe in the mixture lies 11 meV per atom below a measured form, which is in space group Fm-3m (COD 9008673).", "No lower state came from starting with parallel or opposed spins."]}, "run_times": {"relaxation_and_ground_state": ["The learned potential PET-MAD, first guess at the structure, which DFT may not use (6 atoms): 13 s on 4 vCPUs (AMD EPYC).", "r²SCAN single point, 12 runs: from 7 s (6 atoms, 432 k-points, light settings) to 20 s (12 atoms, 160 k-points, spin-polarised, light settings) on 4 vCPUs (AMD EPYC), summing to 2.4 min.", "r²SCAN single point, 2 runs (12 atoms, spin-polarised, light settings): 9 s (200 k-points) and 10 s (216 k-points) on 16 vCPUs (AMD EPYC).", "r²SCAN relaxation (6 atoms, 320 k-points, 6 steps): 19 s on 4 vCPUs (AMD EPYC).", "r²SCAN single point with band energies (6 atoms, 432 k-points, bands at 307 k-points): 9 s on 16 vCPUs (AMD EPYC).", "Together these used 19 vCPU-minutes."]}}